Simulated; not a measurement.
{"formula": "Au3ScO6", "space_group": "P-1", "property": "point defect", "of": {"defect": "interstitial O"}, "method": {"name": "r²SCAN supercell at one k-point, searched from several starting structures in PBEsol, corrected for its size, and set against HSE06's band edges", "program": "VASP 6.6.1, with our DFT code for the band edges and the permittivity, and pydefect 0.10.1 for the correction"}, "notes": ["Charges from 0 to −2 were calculated, in a supercell of 60 atoms whose images lie 9.6 Å apart. There, at one mean-value k-point, away from Γ, VASP relaxed eleven defect structures with PBEsol, and then, with r²SCAN, the best at each charge that the defect held. A relaxation stops, often at its first step in the second functional, once it is predicted to gain under 4 meV more in the first or 8 meV in the second, and that gain is counted. One that runs out of steps may have up to 50 meV left. The size correction (after Kumagai and Oba) uses a static permittivity of 9.4 to 12.9 by axis.", "The remaining notes are on the crystal's structure and ground state.", "In our tests on compounds of Rh, Ir, Pd, Pt or Au with oxygen or a halogen, the gap in r²SCAN was typically 30 to 50% narrower than HSE06's, which may itself be too wide."], "caution": "Some of these results are doubtful; see the notes after them.", "values": {"host_band_gap_eV": 2.54, "stable_charges": [0, -1], "further_charges_may_be_stable": true, "transition_levels": [{"charges": "0/-1", "above_valence_band_eV": 2.08, "below_conduction_band_eV": 0.46}], "formation_energy_with_fermi_level_at_valence_band_top_eV": {"0": 2.01, "-1": 4.08, "-2": 6.64}, "formation_energy_with_fermi_level_in_mid_gap_eV": 2.01, "growth_for_these_energies": {"chemical_potentials_from_elements_at_0_K_eV": {"O": -0.28}, "in_equilibrium_with": ["elemental Au", "solid Sc₂O₃ from the Materials Project"]}, "unpaired_electrons": {"0": 0, "-1": 1}, "capture_of_a_carrier": {"charge_before": -1, "captures": "hole", "zero_phonon_line_eV": 2.08, "relaxation_energy_eV": 1.51, "mean_phonon_energy_meV": null, "huang_rhys_factor": null, "classical_barrier_to_nonradiative_capture_eV": null, "emission_peak_if_radiative_eV": null, "emission_width_at_300_K_eV": null}}, "structure": {"cell": {"a": 4.367, "b": 5.727, "c": 5.832, "alpha": 67.9, "beta": 87.1, "gamma": 90.82}, "sites": [["Au", "1a", 0, 0, 0], ["Au", "1e", 0.5, 0.5, 0], ["Au", "1f", 0.5, 0, 0.5], ["Sc", "1g", 0, 0.5, 0.5], ["O", "2i", 0.1793, 0.1435, 0.6517], ["O", "2i", 0.2393, 0.6884, 0.154], ["O", "2i", 0.3172, 0.6549, 0.6745]], "relaxed_in": "r²SCAN", "starting_structure": "a guess, made by putting other elements into another crystal's structure, and relaxing or resizing it with learned potentials"}, "ground_state": {"method": "r²SCAN", "program": "our DFT code", "energy_above_hull_meV_per_atom": 0, "magnetic_order": "none"}, "notes_on_the_results": {"notes": ["Aligned by the mean electrostatic potential, HSE06's valence-band top lies 0.84 eV below r²SCAN's, and its conduction-band bottom 0.47 eV above r²SCAN's, whose gap is 1.23 eV with the supercell's settings. These values leave out spin–orbit coupling, which narrows the ground state's gap by 0.02 eV. Unless it is said below, a deep level stays put while those edges move, so its depth changes by that edge's shift.", "At a charge of −1, with one unpaired electron and 62% of the atoms' spin on one O, it has 1 Sc at 2.03 Å, 1 Au at 2.19 Å and 1 O at 2.46 Å. At a charge of 0, it has 1 O at 1.48 Å, and one O atom has moved 0.8 Å away from it.", "By these energies the crystal can't form from O₂ at 1000 K and 1 bar (−1.10 eV for O), so the growth that needs the least of that gas is taken, whether or not it is the best. From its element at 0 K, whatever else that would form, it costs 0.28 eV less.", "At a charge of −1 the defect can capture a hole from the valence-band top, which frees 2.08 eV. The atoms then rearrange, by 11.8 amu^½ Å in mass-weighted distance, and give 1.51 eV to phonons, so the emission peaks at 0.57 eV. Of that relaxation, 0.12 eV is the correction for the cell's size, mostly for the ions' polarisation beyond it. The motion and its forces are only those within the cell. An atom moves by 1.5 Å or more, so that distance is too long if a like site lies nearer. By the forces that set off that motion, the phonons' mean energy is 19 meV, and so the Huang–Rhys factor is 78. That makes the band 0.40 eV wide at half its height in the cold, and 0.67 eV at 300 K. The two states' parabolas cross 0.05 eV up, which is the classical barrier to capture without light. Any error in HSE06's gap passes into these energies. One pair of parabolas doesn't describe so long a move, so the phonons' energy, the Huang–Rhys factor and the barrier can't be trusted. By these energies so much of what the capture frees goes to phonons that it would hardly give light, so its peak and width are only for information. In our tests in GaN, this method's emission peaks were 0.15 to 0.9 eV too low.", "No run was made at a positive charge, since the search stops where PBEsol shows no level of the defect's own for more holes, so such a state isn't ruled out. Not every starting structure settled in the search for a distortion that traps a hole at a charge of −2, so a lower state at a charge of −1 may have been missed.", "These further numbers aren't settled. At a charge of −1 the search for a trapped hole found one that is bound by 1.66 eV, but its level reached the gap's other edge, where this method can't follow it. The distortion that traps the hole costs 0.15 eV, so that its light would peak at 0.73 eV.", "At a charge of −2, where it isn't stable, the last carriers may be the band's own, which only so small a cell holds near the defect. The level (0/−1) lies inside r²SCAN's own conduction band, and would leave the gap if it moved with that edge to HSE06's. Each charge's spin was chosen at a k-point that splits degenerate levels, and in PBEsol unless another came close there, so a higher one may be the true one. Only its likeliest places were calculated, so a lower one may have been missed. Only the nearest neighbours are listed, so longer bonds may be left out. HSE06 often makes so wide a gap too narrow, by a few tenths of an eV or, in the widest, by over 2 eV, so levels may lie further from one edge or both than is given, and one just inside the true gap may be missed. The edges' error also passes into the formation energies of charged states, and of those with a shallow or localised carrier."], "on_the_method": {"known_error": "This sort of defect wasn't checked systematically, but donors' levels deeper than 0.1 eV were 0.4 eV from measured ones on average, and anion vacancies' 0.6 eV; formation energies were 0.5 eV off for Schottky and Frenkel pairs, nearly all in halides, and a like calculation of neutral oxygen vacancies was 0.8 eV off."}}, "run_times": {"this_property": ["Our DFT code, r²SCAN single point (10 atoms, 72 k-points): 9 s on 4 vCPUs (AMD EPYC).", "Our DFT code, HSE06 single point with band energies (10 atoms, 120 k-points, bands at 4 k-points): 76 s on 16 vCPUs (AMD EPYC).", "Our DFT code, r²SCAN single point with band energies (10 atoms, 140 k-points, bands at 4 k-points): 14 s on 4 vCPUs (AMD EPYC).", "Our DFT code, r²SCAN DFPT Γ-point phonons, permittivity and Born charges with their ground state (10 atoms, 180 k-points, further k-points of its own for the field's response): 63 s on 16 vCPUs (AMD EPYC).", "pydefect, finite-size charge corrections, 18 runs: 2 to 3 s each on 4 vCPUs (AMD EPYC), summing to 40 s.", "Its runs, timed or not, include those on the perfect crystal, and any on an element, but not those behind its hull of competing phases."]}}